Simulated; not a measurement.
{"formula": "SrCaTi2O6", "space_group": "Pmc2_1", "property": "lattice thermal conductivity", "of": {"temperature_K": 600}, "method": {"name": "the phonons' Boltzmann equation with three-phonon, four-phonon and isotope scattering, and wave-like tunnelling between branches, on forces from r²SCAN", "program": "The DFT code, phono3py 4.13 and FourPhonon 1.3, with our own scripts for the force constants", "known_error": "In our tests near 300 K, some in PBEsol, crystals that were too anharmonic for this method or had imaginary modes came out at 0.3 to 4 times the measured value."}, "notes": ["Sr and Ca are ordered here on sites with like surroundings, over which a real sample may mix them at random. The conductivity is the ordered model's. Scattering by disorder is left out, so the disordered alloy's may be several times lower, above all where it mixes unlike masses.", "An element's sites are numbered in the order in which the structure lists them.", "Wavevectors q are in the reciprocal axes of the conventional cell.", "The remaining notes are on the crystal's structure and ground state.", "The gap in r²SCAN is typically 20 to 30% too narrow, by our tests."], "caution": "Some of these results are doubtful; see the notes after them.", "structure": {"cell": {"a": 7.712, "b": 5.474, "c": 5.499}, "sites": [["Sr", "2a", 0, 0.2512, 0], ["Ca", "2b", 0.5, 0.2449, 0.0496], ["Ti", "4c", 0.255, 0.2541, 0.5239], ["O", "2a", 0, 0.2049, 0.5101], ["O", "2b", 0.5, 0.3168, 0.4894], ["O", "4c", 0.2286, 0.4738, 0.2286], ["O", "4c", 0.287, 0.0289, 0.783]], "relaxed_in": "r²SCAN", "starting_structure": "a calculated one from the Alexandria database"}, "values": {"conductivity_W_per_m_K": null}, "ground_state": {"method": "r²SCAN", "program": "dft", "energy_above_hull_meV_per_atom": 13, "magnetic_order": "none"}, "notes_on_the_results": {"notes": ["The conductivity isn't settled, since at 600 K the calculated widths of its phonons are on average 9.7% of their frequencies, and we trust this perturbation theory only up to 8%. The fitted force constants give no imaginary phonon.", "The solution itself came to 2.49 W/(m K), as a mean over directions. That and the figures below may be far off, and count as no values. In our tests, crystals that were too anharmonic mostly came out at 0.4 to 0.9 times their measured conductivities, but CuI at 4 times. The force constants were fitted to the forces in 70 randomly displaced supercells, with Born charges found by perturbation theory with r²SCAN.", "By direction, the solution came to 2.77 W/(m K) along a, 2.32 along b and 2.38 along c.", "The heat capacity is 3.34 MJ/(m³ K). In displacements as large as classical thermal motion's, the cubic forces are 19% of the harmonic ones. The strongest bonds set that figure, which says little of a loosely held atom. Over all the modes, most of which carry little heat, the phonons' widths are on average 9.7% of their frequencies. Four-phonon collisions make 18% of the scattering of those that carry the heat.", "Half of the heat is carried by phonons below 148 cm⁻¹, and nine tenths below 401, in a spectrum that reaches 827. Half is carried by free paths of over 0.85 nm, in modes that hold 3.9% of the heat capacity. Half is carried by phonons that are faster than 3.2 km/s, and half by those that live longer than 0.40 ps. These medians follow whichever modes still carry the heat, so more scattering can raise them.", "By frequency, in steps of 50 cm⁻¹ from zero, the shares of the heat are 15, 30, 6, 9, 9, 8, 7, 7 and 6%, with 4% above 450. By branch, counted from the lowest at each wavevector, the first 6 carry 15, 17, 14, 1, 0 and 1%, and the other 54 together 52%.", "These are the 8 modes with the largest shares of the heat on this mesh of 405 wavevectors, each with its number of equivalent wavevectors, its frequency, speed and lifetime, and their joint share: branch 3 at q = (0, 0, 1/9), ×2, 55 cm⁻¹, 7.7 km/s, 4.5 ps, 3.9%; branch 3 at q = (0, 1/9, 0), ×2, 53 cm⁻¹, 7.4 km/s, 3.9 ps, 3.1%; branch 1 at q = (1/5, 0, 0), ×2, 41 cm⁻¹, 4.5 km/s, 5.8 ps, 2.3%; branch 2 at q = (1/5, 0, 0), ×2, 41 cm⁻¹, 4.4 km/s, 5.8 ps, 2.3%; branch 2 at q = (1/5, 1/9, 1/9), ×8, 58 cm⁻¹, 4.0 km/s, 2.6 ps, 2.1%; branch 1 at q = (0, 1/9, 1/9), ×4, 42 cm⁻¹, 4.0 km/s, 4.3 ps, 1.8%; branch 3 at q = (0, 1/9, 1/9), ×4, 74 cm⁻¹, 6.7 km/s, 1.4 ps, 1.7%; branch 2 at q = (0, 1/9, 0), ×2, 32 cm⁻¹, 4.4 km/s, 4.9 ps, 1.4%. The modes nearest Γ also stand for the longer waves that the mesh misses, so their shares, and those of the lowest frequencies, depend on the mesh. The four-phonon rates are sampled at random, so the lifetime and share of a mode that is scattered mostly that way can be far off.", "It would be 10% higher without four-phonon scattering, the same with one isotope of each element, and 1% lower by relaxation times, which treat every collision as resisting the flow. Tunnelling between modes gives 60% of it, or 1.5 W/(m K), which is left out of the shares of the heat above. Our own correction for the longest sound waves, which phono3py's mesh samples poorly, gives 4% of the conductivity. In grains of 100 nm, whose walls scatter every phonon, it is 2.43 W/(m K), or 98% as much. That includes 1.5 W/(m K) of tunnelling, which was calculated again with the walls' scattering added to the modes' widths. Of the heat in those grains, tunnelling aside, half is carried below 179 cm⁻¹ and nine tenths below 406, and the lowest three branches carry 43%. With tunnelling, the conductivity within such a grain is 2.70 W/(m K) along a, 2.26 along b and 2.31 along c. Tunnelling isn't calculated again for the mean values without four-phonon scattering and with one isotope of each element, but is held at 1.5 W/(m K).", "By the fitted force constants, the lowest optical mode at Γ is 90 cm⁻¹, with 82% of its kinetic energy on O (40% on O3 and 28% on O4); and the lowest mode of the waves that double the cell, at q = (1/2, 0, 0), is 79 cm⁻¹, moving the atoms mostly along c, with 67% of its kinetic energy on Sr, 17% on Ti and 15% on O (13% on O3). A mode can be low because its atoms are heavy, so these shares needn't show which atom is held most loosely.", "At 600 K its phonons are strongly damped. Heat then also shifts their frequencies, which is left out, and can change the value by a third or more.", "A separate calculation of its harmonic spectrum, by frozen waves, found no imaginary mode at its own wavevectors."]}, "run_times": {"this_property": ["Drawing of randomly displaced supercells: 2 s on 4 vCPUs (AMD EPYC).", "r²SCAN single point, 70 runs: from 8 s (60 atoms, 2×2×2 k-mesh) to 23 s (100 atoms, 6 k-points) on 16 vCPUs (AMD EPYC), summing to 16 min.", "r²SCAN single point, 4 runs (60 atoms, 6 k-points): 20 to 22 s each on 4 vCPUs (AMD EPYC), summing to 83 s.", "r²SCAN DFPT permittivity and Born charges with their ground state (20 atoms, 72 k-points, further k-points of its own for the field's response): 21 s on 16 vCPUs (AMD EPYC).", "phono3py and FourPhonon, phonon Boltzmann transport with three-phonon scattering and randomly sampled four-phonon processes, after a fit of force constants to given forces (20 atoms, 405 three-phonon q-points): 5.3 min on 16 vCPUs (Intel Xeon).", "Together these used 5.9 vCPU-hours."]}}